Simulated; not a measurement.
{"formula": "YSc2Zn6", "space_group": "P6/mmm", "property": "electric field gradients and quadrupole couplings", "method": {"name": "r²SCAN", "program": "dft", "known_error": "In our tests on 74 crystals, 83 quadrupole couplings of various elements lay typically 10% from the measured ones, and within 25% four times in five, though small ones can be far off."}, "notes": ["The gradients are for atoms at rest. Vzz is the tensor's principal value of largest size. A coupling is the size of eQVzz/h, for the isotope's tabulated quadrupole moment Q (Stone, IAEA, INDC(NDS)-0833, 2021)."], "caution": "Some of these results are doubtful; see the notes after them.", "values": {"sites": {"Y": {"Vzz_1e21_V_per_m2": -2.18, "asymmetry": 0.0}, "Sc": {"Vzz_1e21_V_per_m2": -1.89, "asymmetry": 0.0, "Vzz_axis": "along c (towards a neighbouring Sc)", "isotope": "45Sc", "quadrupole_coupling_size_MHz": 10.1, "highest_NQR_line_MHz": 2.16}, "Zn": {"Vzz_1e21_V_per_m2": 7.58, "asymmetry": 0.19, "isotope": "67Zn", "quadrupole_coupling_size_MHz": 22.4, "highest_NQR_line_MHz": 6.66}}}, "structure": {"cell": {"a": 7.527, "c": 3.316}, "sites": [["Y", "1a", 0, 0, 0], ["Sc", "2c", "1/3", "2/3", 0], ["Zn", "6k", 0.3379, 0, 0.5]], "relaxed_in": "r²SCAN", "starting_structure": "a calculated one from the Alexandria database"}, "ground_state": {"method": "r²SCAN", "program": "dft", "energy_above_hull_meV_per_atom": 29, "magnetic_order": "none"}, "notes_on_the_results": {"notes": ["At Y and Zn, a coarser mesh of k-points may change the gradient by up to a quarter, or by 0.04 × 10²¹ V/m² where it is small."]}, "run_times": {"this_property": ["r²SCAN single point with electric field gradients (9 atoms, 3,025 k-points): 12 s on 16 vCPUs (AMD EPYC).", "r²SCAN single point with electric field gradients (9 atoms, 1,539 k-points): 23 s on 4 vCPUs (AMD EPYC).", "Together these used 4.7 vCPU-minutes."]}}